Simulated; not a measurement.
{"formula": "Mn3V(PO4)6", "space_group": "R3", "property": "orbital make-up of the electronic states", "method": {"name": "r²SCAN+U (U = 1.7 eV on Mn and 1 eV on V), with Löwdin's projections of the states", "program": "our DFT code", "known_error": "In our tests on eleven compounds of Cr to Ni, VASP's U, which acts on other orbitals than our DFT code's, gave the d states 1 to 9 points more of the valence edge, in one made the lowest empty state another band's, and moved the d states' centre up by up to 0.4 eV and the anion's p down by up to 0.6 in the five where those were compared, while another choice of orbitals often changes a share by 10 to 60% of itself."}, "notes": ["Our DFT code projects the states on free atoms' orbitals, made orthogonal by Löwdin's method, and our own script averages over energy, so counts and shares are approximate.", "A shell's centre is the mean energy of the middle 80% of its filled states, over all its element's atoms, and its marks are the means around their 10% and 90% points. Its count includes its share of the bonds, so a formally empty shell has one too.", "What a shell has below the lowest energy that is counted, as in the 2s bands of N, O and F, is left out, so its count can be short.", "Energies are from the Fermi level, and states are counted down to −12 eV. A shell may have gaps between its marks, so its centre is a mean and needn't be a level. Weight in a distant band can pull a mark far out, and the centre too.", "The U lowers the filled states of the shell that it acts on and raises the empty ones, so these figures depend on its size.", "Densities of states are of both spins, and are converged to about 5%, except beside narrow peaks and in dips. Those at the Fermi level are averaged over about 0.1 eV, so beside a steep edge they take in its tail.", "The rest of the states lies in shells that aren't named, such as most elements' outer s, or in no orbital, as between the atoms. Most metals' empty p shells aren't projected on, so their neighbours' counts and shares take in part of that weight.", "The remaining notes are on the crystal's structure and ground state.", "r²SCAN+U can choose the wrong magnetic order, or give one to a crystal that really has none."], "caution": "The crystal's structure or ground state is in some doubt; see the notes after the results.", "values": {"filled_shells": {"Mn 3d": {"electrons_per_atom": 4.7, "centre_eV": -4.2, "lower_mark_eV": -6.6, "upper_mark_eV": -1.2}, "V 3d": {"electrons_per_atom": 2.8, "centre_eV": -4.28, "lower_mark_eV": -7.8, "upper_mark_eV": -1.2}, "P 3p": {"electrons_per_atom": 1.0, "centre_eV": -5.14, "lower_mark_eV": -6.7, "upper_mark_eV": -2.1}, "O 2p": {"electrons_per_atom": 4.9, "centre_eV": -2.95, "lower_mark_eV": -6.8, "upper_mark_eV": -0.5}}, "states_at_the_fermi_level_per_eV_per_atom": 0.39, "mean_states_per_eV_per_atom_in_ranges_from_the_fermi_level": {"−1.5 to 0 eV": 0.74, "−0.3 to 0 eV": 0.73, "0 to 0.3 eV": 0.098, "0 to 1.5 eV": 0.02}, "shares_at_the_fermi_level_percent": {"O 2p": 96, "Mn 3d": 2, "the rest": 1}, "states_at_the_fermi_level_per_eV_per_atom_of_its_element": {"Mn 3d": 0.1, "V 3d": 0.027, "P 3p": 0.004, "O 2p": 0.52}}, "structure": {"cell": {"a": 8.129, "c": 21.411}, "sites": [["Mn", "3a", 0, 0, 0], ["Mn", "3a", 0, 0, 0.2139], ["Mn", "3a", 0, 0, 0.5069], ["V", "3a", 0, 0, 0.7212], ["P", "9b", 0.0015, 0.2858, 0.6087], ["P", "9b", 0.0026, 0.7211, 0.1108], ["O", "9b", 0.0065, 0.8135, 0.0487], ["O", "9b", 0.0284, 0.1959, 0.9474], ["O", "9b", 0.0822, 0.2172, 0.5562], ["O", "9b", 0.0884, 0.2207, 0.2639], ["O", "9b", 0.1478, 0.4798, 0.3366], ["O", "9b", 0.1599, 0.6857, 0.437], ["O", "9b", 0.1985, 0.7473, 0.8304], ["O", "9b", 0.2016, 0.7549, 0.1229]], "relaxed_in": "r²SCAN+U (U = 1.7 eV on Mn and 1 eV on V)", "starting_structure": "a calculated one from the Alexandria database"}, "ground_state": {"method": "r²SCAN+U", "program": "our DFT code", "energy_above_hull_meV_per_atom": 56, "magnetic_order": "ferrimagnetic", "kind_of_order_is_decided_in_this_method": false}, "notes_on_the_results": {"notes": ["Within 1.5 eV of the Fermi level the density of states, per eV and atom and averaged over about 0.1 eV, is highest (0.93) at −0.65 eV. It stays above half of that from −1.18 to −0.03 eV. Within 1.5 eV of the Fermi level it is lowest (0.000) at +0.95 eV.", "The remaining notes are on the crystal's structure and ground state.", "The magnetic order is undecided, since the lowest states are too close to rank with confidence.", "The electrons with a U may settle in several states, and this is the lowest that a search found in this cell.", "The ground state's Fermi level lies less than 0.1 eV below a gap of about 1.8 eV, with 1 hole between them for every 34 atoms. A functional without exact exchange, or a high symmetry, can spread out a carrier that the real crystal traps.", "The crystal comes out as a metal with its U, which suits insulators: a U favours moments, and an order of charges or orbitals that would open a gap can be missed."]}, "run_times": {"this_property": ["Our DFT code, r²SCAN+U single point with density of states (34 atoms, 180 k-points, 900-point k-mesh for the density of states, spin-polarised): 18 min on 16 vCPUs (AMD EPYC)."]}}